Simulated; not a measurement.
{"formula": "YBiTe3", "space_group": "R3m", "property": "relaxed structure and formation energy", "method": {"name": "r²SCAN+rVV10", "program": "dft", "known_error": "On layered crystals in our tests, it missed measured formation enthalpies by 0.08 eV per atom and volumes by 1.9% on average. Its competing phases and elements may have used any of our builds. Put on one zero, their energies agreed within 0.13 meV per atom in nine of ten, but about one magnetic run in fifty ended in another state."}, "notes": ["A learned potential took the relaxation's first steps, and DFT finished it. No distortion of lower symmetry was looked for, except any that an order of spins or orbitals brings, so the crystal may be unstable against one.", "The values with spin–orbit coupling rest on a further run, with no atom moved. All the others leave it out. In our tests on four compounds of Pb, formation energies lay 0.12 eV per atom below measured enthalpies on average without the coupling, and 0.03 below with it.", "The hull is built from a list of measured and predicted phases of these elements, in the same method. Most of those were relaxed by a learned potential and then loosely by DFT, which in a few left the potential's cell as it was.", "In our tests the cohesive energies of 22 transition metals missed by 0.4 eV per atom on average, and a compound carries its elements' errors in proportion.", "Without spin–orbit coupling, which lowers free atoms of Tl, Pb, Bi and Po, the cohesive energy is too high.", "A label such as Te1 counts that element's sites, in the structure's order.", "The formation energy is relative to hcp Y (ferromagnetic in r²SCAN+rVV10, unlike the real metal; the moments lower that metal by about 40 meV per Y atom), rhombohedral Bi and trigonal Te.", "The relaxed crystal is itself among the listed phases, one from the Materials Project.", "Its two gaps alone don't show whether spin–orbit coupling has inverted the bands.", "Without spin–orbit coupling, the gap in r²SCAN+rVV10 of a compound of Pb, Bi or Po can be far wider than the real one, as it is in PbTe and Bi₂Te₃.", "With spin–orbit coupling a gap in r²SCAN+rVV10 is usually too narrow, unless the bands are inverted, so it needn't be nearer the real one than the gap without."], "values": {"formation_energy_eV_per_atom": -0.951, "energy_above_hull_meV_per_atom": 26, "cohesive_energy_eV_per_atom": 3.83, "band_gap_eV": 1.26, "gap_is_direct": true, "least_direct_gap_eV": 1.26, "density_g_per_cm3": 6.55, "volume_Å3_per_atom": 34.51, "magnetic_order": "none", "formation_energy_with_spin_orbit_eV_per_atom": -0.911, "band_gap_with_spin_orbit_eV": 0.1, "least_direct_gap_with_spin_orbit_eV": 0.1, "dimensions_of_bonding": 2, "is_polar": true, "nearest_neighbours_Å": {"Y–Te": 3.0, "Bi–Te": 3.03}, "neighbours": {"Y": "6 Te (3 at 3.00 and 3 at 3.17 Å) [YTe₆ octahedron, angles 87 to 94°]", "Bi": "6 Te (3 at 3.03 and 3 at 3.33 Å) [BiTe₆ octahedron, angles 82 to 93°]", "Te1": "3 Y at 3.00 Å", "Te2": "3 Y at 3.17 Å and 3 Bi at 3.33 Å", "Te3": "3 Bi at 3.03 Å"}, "lowest_mixture_of_other_formulas": [{"formula": "Bi2Te3", "space_group": "R-3m", "share_of_atoms": 0.5, "formation_energy_eV_per_atom": -0.268, "structure_is_from": "the Materials Project"}, {"formula": "Y2Te3", "space_group": "Fddd", "share_of_atoms": 0.5, "formation_energy_eV_per_atom": -1.685, "structure_is_from": "the Materials Project"}], "energy_above_that_mixture_meV_per_atom": 26}, "measured": ["Measured on YBiTe3 (Bi2Te2S type, R-3m): density 6.78 g/cm³ (directly measured density).", "Measured on YBiTe3 (Bi2Te2S type, R-3m): density 6.7 g/cm³ (X-ray density)."], "structure": {"cell": {"a": 4.367, "c": 31.336}, "sites": [["Y", "3a", 0, 0, 0], ["Bi", "3a", 0, 0, 0.2024], ["Te", "3a", 0, 0, 0.385], ["Te", "3a", 0, 0, 0.6053], ["Te", "3a", 0, 0, 0.8155]], "relaxed_in": "r²SCAN+rVV10", "before_relaxation": {"source": "a calculated one from the Materials Project", "space_group": "R3m", "cell": {"a": 4.407, "c": 31.612}, "sites": [["Y", "3a", 0, 0, 0], ["Bi", "3a", 0, 0, 0.2022], ["Te", "3a", 0, 0, 0.385], ["Te", "3a", 0, 0, 0.6052], ["Te", "3a", 0, 0, 0.8151]]}}, "notes_on_the_results": {"notes": ["Through its 6 Te, Y shares edges with 6 Y and 3 Bi, and corners with 3 Bi. Through its 6 Te, Bi shares edges with 3 Y and 6 Bi, and corners with 3 Y.", "The strongest bonds, judged by their lengths, form layers, and the shortest contact between those is Te–Te at 3.95 Å.", "Another structure of this formula, one from Alexandria in space group P2_1/m, lies 7 meV per atom above the crystal.", "No moments survive from a start with parallel spins.", "The band gap is direct, at the zone-boundary point k = (0, 0, 1.5). Here k is in the reciprocal axes of the conventional cell."]}, "run_times": {"relaxation_and_ground_state": ["r²SCAN+rVV10 single point, 2 runs (5 atoms): 6 s (49 k-points) and 8 s (50 k-points, spin-polarised) on 4 vCPUs (Intel Xeon 6975P-C).", "r²SCAN+rVV10 relaxation, 2 runs (5 atoms): 16 s (50 k-points, 8 steps) and 44 s (338 k-points, 6 steps) on 4 vCPUs (Intel Xeon Platinum 8488C).", "r²SCAN+rVV10 single point with band energies, 4 runs (5 atoms, 64 k-points): from 7 s (bands at 19 k-points) to 11 s (bands at 48 k-points) on 4 vCPUs (Intel Xeon), summing to 35 s.", "r²SCAN+rVV10+SOC single point with band energies, 2 runs (5 atoms, 49 k-points): 7 s (bands at 9 k-points) and 22 s (with a search for the band edges over many further k-points) on 4 vCPUs.", "Together these used 9.2 vCPU-minutes."]}}